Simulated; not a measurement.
{"formula": "Tl3PmTb2S6", "space_group": "C2/m", "property": "band gap", "method": {"name": "HSE06, without phonons or spin–orbit coupling, but for the values that name the coupling", "program": "our DFT code", "known_error": "In our tests on six semiconductors with 4f electrons in the core, HSE06's gap was narrower than the measured one, mostly an edge of absorption, by 0.35 eV on average and by up to 0.6."}, "notes": ["Real 4f levels can lie within the gap, and absorb light below it.", "Coordinates of k are in the reciprocal axes of the conventional cell.", "The remaining notes are on the crystal's structure and ground state.", "Pm and Tb are calculated as trivalent, with their 4f electrons held in the core, so those moments and levels are left out. Their PAW files are pslibrary's, regenerated with an added f projector that was set by agreement with VASP.", "The ground state's values with spin–orbit coupling are our DFT code's without it, plus the changes that VASP finds in r²SCAN, since our DFT code can't add it with our PAW files that hold 4f electrons in the core."], "structure": {"cell": {"a": 7.001, "b": 12.124, "c": 7.805, "beta": 107.39}, "sites": [["Tl", "2a", 0, 0, 0], ["Tl", "4g", 0, 0.3343, 0], ["Pm", "2d", 0, 0.5, 0.5], ["Tb", "4h", 0, 0.1667, 0.5], ["S", "4i", 0.2277, 0, 0.7016], ["S", "8j", 0.2376, 0.3302, 0.7031]], "relaxed_in": "r²SCAN+rVV10", "starting_structure": "a calculated one from the Alexandria database"}, "values": {"band_gap_eV": 2.22, "gap_type": "indirect", "valence_top_at": "zone-boundary point k = (0, 0, 0.5)", "conduction_bottom_at": "zone-boundary point k = (0, 1, 0)", "least_direct_gap_eV": 2.6, "least_direct_gap_at": "zone-boundary point k = (0, 0, 0.5)", "band_gap_with_spin_orbit_eV": 2.17, "least_direct_gap_with_spin_orbit_eV": 2.42}, "ground_state": {"method": "r²SCAN+rVV10", "program": "our DFT code", "energy_above_hull_meV_per_atom": 1, "band_gap_eV": 1.81, "band_gap_with_spin_orbit_eV": 1.76, "magnetic_order_without_4f_moments": "none"}, "notes_on_the_results": {"notes": ["The gap with spin–orbit coupling is HSE06's, less the 0.05 eV that the coupling takes from the gap in VASP's r²SCAN on this structure. That is only an estimate. The least direct gap with it is estimated in the same way. The coupling can't be added in our DFT code, since our PAW files with 4f electrons in the core are only scalar-relativistic."]}, "run_times": {"this_property": ["Our DFT code, HSE06 single point with band energies (12 atoms, 30 k-points, bands at 5 k-points): 3.1 min on 16 vCPUs (Intel Xeon)."]}}